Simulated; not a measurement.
{"formula": "Li6GeI8", "space_group": "Fm-3m", "property": "spin–orbit splittings at the band edges", "method": {"name": "r²SCAN with spin–orbit coupling", "program": "dft", "known_error": "In our tests on 11 semiconductors with no atom heavier than tellurium, r²SCAN's split-off energies were typically 5% under the measured ones (in Carrier and Wei, arXiv:cond-mat/0403409), while its gaps are usually too narrow, and its spin splittings have had only one test against measurement (Sakano et al., arXiv:1205.3005)."}, "notes": ["The bands, and so the gap, were made self-consistent with spin–orbit coupling, with no atom moved.", "The crystal has an inversion, which with time reversal keeps every level twofold, so no band's spins are split.", "The remaining notes are on the crystal's structure and ground state.", "The gap of a halide in r²SCAN+rVV10 is typically 25 to 35% too narrow, by our tests."], "structure": {"cell": {"a": 11.95}, "sites": [["Li", "24d", 0, 0.25, 0.25], ["Ge", "4a", 0, 0, 0], ["I", "8c", 0.25, 0.25, 0.25], ["I", "24e", 0.2504, 0, 0]], "relaxed_in": "r²SCAN+rVV10", "starting_structure": "a calculated one from the Alexandria database"}, "values": {"r²SCAN_gap_without_the_coupling_eV": 2.87, "r²SCAN_gap_with_the_coupling_eV": 2.81, "valence_top_at": "W", "conduction_bottom_at": "L", "valence_spin_splitting_meV": 0, "valence_spin_splitting_coefficient_α_eV_Å": 0, "conduction_spin_splitting_meV": 0, "conduction_spin_splitting_coefficient_α_eV_Å": 0}, "ground_state": {"method": "r²SCAN+rVV10", "program": "dft", "energy_above_hull_meV_per_atom": 1, "magnetic_order": "none"}, "notes_on_the_results": {"notes": ["Without the coupling, neither edge is a threefold level that lies clear of the other bands, so no split-off energy is given."]}, "run_times": {"this_property": ["r²SCAN single point, 2 runs (15 atoms): 8 s (3×3×3 k-mesh) and 13 s (5×5×5 k-mesh) on 4 vCPUs (Intel Xeon).", "r²SCAN single point with band energies, 3 runs (15 atoms, 3×3×3 k-mesh): from 12 s (bands at 7 k-points) to 24 s (bands at 21 k-points) on 4 vCPUs (Intel Xeon), summing to 54 s.", "r²SCAN+SOC single point with band energies (15 atoms, 3×3×3 k-mesh, with a search for the band edges over many further k-points): 18 s on 16 vCPUs (Intel Xeon).", "Together these used 9.8 vCPU-minutes."]}}